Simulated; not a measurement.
{"formula": "ZnSiAs2", "space_group": "I-42d", "property": "surface energy and band edges", "of": {"face": "(1 0 1)", "terminations": ["As, with Zn at 0.62 Å beneath it as cut", "Zn, with As at 0.69 Å beneath it as cut"]}, "method": {"name": "r²SCAN on a slab", "program": "dft"}, "notes": ["The cut breaks 8.7 Zn–As (2.45 Å) and 2.9 Si–As (2.37 Å) bonds per nm², for the two new faces together.", "The slab's two sides differ, so its energy and stress are their means, and any pair of numbers is in the order of the terminations.", "The slab is bare and stoichiometric. A learned potential (PET-OMat) chose its cut.", "The remaining notes are on the crystal's structure and ground state.", "The gap in r²SCAN is typically 20 to 30% too narrow, by our tests."], "caution": "Some of these results are doubtful; see the notes after them.", "values": {"mean_surface_energy_J_per_m2": null, "ionisation_energy_eV": null, "electron_affinity_eV": null}, "structure": {"cell": {"a": 5.606, "c": 10.926}, "sites": [["Zn", "4a", 0, 0, 0], ["Si", "4b", 0, 0, 0.5], ["As", "8d", 0.2628, 0.25, 0.125]], "relaxed_in": "r²SCAN", "starting_structure": "a calculated one from the Materials Project", "slab": {"atoms": 40, "thickness_A": 24.9, "surface_cell": {"a": 5.61, "b": 6.75, "gamma": 114.5}}}, "ground_state": {"method": "r²SCAN", "program": "dft", "energy_above_hull_meV_per_atom": 0, "magnetic_order": "none"}, "notes_on_the_results": {"notes": ["As cut, the slab has an electric field inside, from a polar cut or from charge that passes between its sides, and it wasn't relaxed. Another termination of this face needn't have one. Such a field tilts a slab's levels, and makes its energy depend on its thickness. So its figures are unreliable, and none is given as a value."], "on_the_method": {"known_error": "None applies, since it gives no value."}}, "run_times": {"this_property": ["The learned potential PET-OMat, first guess at the structure, which DFT may not use (8 atoms): 8 s on 4 vCPUs (AMD EPYC).", "The learned potential PET-OMat, screening and relaxations of candidate slabs, 3 runs (at most 128 atoms): from 46 s (1 face) to 2.8 min (13 faces) on 16 vCPUs (Intel Xeon), summing to 4.4 min.", "r²SCAN relaxation in a fixed cell, 6 runs (cell with vacuum): from 65 s (24 atoms, 9 k-points, 3 steps) to 12 min (64 atoms, 8 k-points, 5 steps) on 16 vCPUs, summing to 31 min.", "r²SCAN single point, 9 runs: from 10 s (8 atoms, 80 k-points) to 6.5 min (8 atoms, 1,170 k-points) on 4 vCPUs, summing to 18 min.", "r²SCAN single point, 11 runs: from 28 s (40 atoms, 12 k-points, cell with vacuum) to 7.2 min (40 atoms, 90 k-points, cell with vacuum) on 16 vCPUs, summing to 25 min.", "r²SCAN single point with band energies, 3 runs (cell with vacuum): from 3.6 min (40 atoms, 9 k-points, bands at 20 k-points) to 28 min (80 atoms, 8 k-points, bands at 18 k-points) on 16 vCPUs, summing to 35 min.", "r²SCAN single point with band energies, 2 runs (8 atoms, bands at 1 k-point): 11 s (5×5×5 k-mesh) and 16 s (75 k-points) on 4 vCPUs (Intel Xeon).", "HSE06 single point with band energies (8 atoms, 5×5×5 k-mesh, bands at 3 k-points): 1.8 min on 16 vCPUs (Intel Xeon).", "HSE06 single point, 3 runs (cell with vacuum): from 4.1 min (24 atoms, 4 k-points) to 55 min (48 atoms, 3 k-points) on 16 vCPUs, summing to 1.9 h.", "Together these used 57 vCPU-hours.", "These runs were for 5 cuts of its faces together."]}}